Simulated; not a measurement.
{"step": "CH2CHO* → CH2CO* + H*", "face": "Ir(111)", "about": "Part of a network of reactions for the thermal atomic layer deposition of Ir on itself. The slab was cut from the crystal at rev-vdW-DF2's lattice (a = 3.859 Å), and is 11.1 Å thick, with its lowest 67% of atoms held. In rev-vdW-DF2's tests of this slab with Cl, CO and an adatom, a finer k-mesh than the energies' moved an energy of adsorption by up to 0.02 eV (1.0%), a wider cell (where the site was the same) by 0.05 eV (2.3%), and more held layers by 0.06 eV (2.9%), where the percentages are of those energies' mean size.", "method": "Plane-wave PAW DFT in our DFT code. rev-vdW-DF2 made the structures and vibrations, from starts that learned potentials proposed, and r²SCAN+rVV10, optB88-vdW and RPBE are single points on those structures. optB88-vdW is close kin to rev-vdW-DF2, so their agreement shows little, and RPBE has no dispersion, so it binds large fragments too weakly. A star marks what is adsorbed. Each fragment is alone in its cell on a clean face, where a film that grows is crowded and rough. Energies are electronic, with no zero-point energy unless they say so. The slab is Ir96, with its lowest 64 atoms held, in a cell of 1.03 nm² by 27.5 Å, with a dipole correction. Its k-mesh is 2×2 shifted for structures and 3×3 shifted for energies, which are extrapolated from a Gaussian smearing of 0.2 eV. Each energy had a search for lower electronic states. rev-vdW-DF2's also tested for a magnet, and the other methods have spin only where it found one. Wavenumbers are with the slab held still, so by the reduced mass the stretch of a bond to one of its atoms is too low, by up to about half where that atom is much the lighter. Reactants and products are each at their lowest found, and apart, from runs that aren't among those timed here. Atoms count as bonded within 1.22 times the sum of their covalent radii plus 0.1 Å, and hollows of different stacking aren't told apart.", "search": "The learned potential PET-MAD began 18 scans and 40 guesses with the bonds half made, and refined the lowest, which it also tried at 24 other places. Another learned potential climbed from 32 copies of the lowest tops. DFT tried 3 of the lowest paths, and a lower one may exist. Moves between sites and conformers are taken to be faster than the step. One calculator jumped between all these structures, which is the likely cause of any warning on its trajectory's energy.", "known_errors": ["Against 15 barriers of small molecules on Ru, Rh, Ir and NiAl, derived from measurements (three are those of functionals that match molecular beams, one of them RPBE), the mean absolute error was 0.41 eV (46% of the mean size) in rev-vdW-DF2, 0.50 (55%) in r²SCAN+rVV10, 0.35 (39%) in optB88-vdW and 0.16 (18%) in RPBE. On average rev-vdW-DF2 put the 7 from the gas 0.56 eV (77%) too low, the 5 splittings on the surface 0.29 eV (31%) too low and the 3 recombinations 0.28 eV (22%) too high. In rev-vdW-DF2, 29 differences between them of over 0.2 eV (0.87 on average) were 58% off, and 86% had the right sign. So rev-vdW-DF2 missed our pass mark (0.2 eV and 25%, with differences under 50% off and 85% right in sign). RPBE met it. Trends between faces are barely tested. No measured case had a halogen, a precursor or a large ligand, or was on Mo or a silicide.", "A random 162 steps were searched again on PET-MAD alone, about three times as hard and from another seed. In rev-vdW-DF2 its top was over 0.1 eV lower (about 14% of a typical barrier) in 24, and that much higher in 11. Only 10 of the lower ones were converged saddles that lead to the products, and those were at most 0.5 eV lower.", "As a test of the program alone, VASP made r²SCAN+rVV10 single points on the same structures for 1099 steps of smaller fragments without spin. Its barriers differed from our DFT code's by a mean 0.004 eV (0.6% of their mean size), and by at most 0.03."], "outcome": "The top is a saddle that was converged on DFT's forces, with a negative curvature along its mode. DFT relaxations from its two sides gave the structures before and after it. Those could stop at 0.05 eV/Å, so either may be a shelf and no true minimum.", "top_above_the_reactants_eV": {"rev-vdW-DF2": 0.16, "r²SCAN+rVV10": 0.11, "optB88-vdW": 0.24, "RPBE": 0.21, "range": "0.13 eV, 72% of their mean size (0.13 eV without RPBE)"}, "reaction_energy_eV": {"rev-vdW-DF2": -0.38, "r²SCAN+rVV10": -0.45, "optB88-vdW": -0.32, "RPBE": -0.33, "range": "0.13 eV, 35% of their mean size (0.13 eV without RPBE)", "signs": "agree"}, "rates": {"about": "By transition-state theory, at kT/h over the highest in free energy of the top and the two sides, with no tunnelling, diffusion or count of equivalent paths. Where two fragments meet, a constant is per site, and is to be multiplied by both coverages. The adsorbate's atoms vibrate harmonically on a rigid slab, with imaginary modes and those under 50 cm⁻¹ raised to that, which understates the entropy of what is loosely bound.", "°C": [200, 300, 400], "forward": {"rev-vdW-DF2_zero_point_change_to_the_top_eV": -0.11, "rev-vdW-DF2_prefactor_over_the_top_at_300_°C_per_s": "3.2e+12", "log10_rate_constant_per_s": {"rev-vdW-DF2": [12.0, 12.1, 12.2], "r²SCAN+rVV10": [12.5, 12.6, 12.6], "optB88-vdW": [11.1, 11.4, 11.6], "RPBE": [11.5, 11.7, 11.9], "range": [1.4, 1.2, 1.0], "range_without_RPBE": [1.4, 1.2, 1.0]}}, "backward": {"rev-vdW-DF2_zero_point_change_to_the_top_eV": -0.02, "rev-vdW-DF2_prefactor_over_the_top_at_300_°C_per_s": "5.9e+12", "log10_rate_constant_per_s": {"rev-vdW-DF2": [7.2, 8.2, 8.9], "r²SCAN+rVV10": [7.0, 8.0, 8.8], "optB88-vdW": [6.9, 8.0, 8.7], "RPBE": [7.3, 8.2, 8.9], "range": [0.4, 0.2, 0.2], "range_without_RPBE": [0.3, 0.2, 0.2]}}}, "in_rev-vdW-DF2": {"apart": {"CH2CHO*": "C to 1 Ir; O to 1 Ir", "CH2CO*": "C to 1 Ir; C to 3 Ir; O to 1 Ir", "H*": "H to 1 Ir"}, "along_the_path": {"before": {"eV_against_the_top_on_the_structures_mesh": -0.16, "parting_C4–H5_Å": 1.13, "bonded": "C to 1 Ir; O to 1 Ir"}, "top": {"eV_against_the_top_on_the_structures_mesh": 0.0, "parting_C4–H5_Å": 1.41, "bonded": "C to 1 Ir; C to 2 Ir; H to 1 Ir; O to 1 Ir"}, "after": {"eV_against_the_top_on_the_structures_mesh": -0.43, "parting_C4–H5_Å": 2.69, "bonded": "C to 1 Ir; C to 3 Ir; H to 2 Ir; O to 1 Ir"}}, "at_the_top": {"bonds_to_the_slab_Å": {"C1–Ir(s)": [2.17], "C4–Ir(s)": [2.22, 2.36], "H5–Ir(s)": [1.7], "O6–Ir(s)": [2.1]}, "own_bonds_Å": {"C1–H2": 1.09, "C1–H3": 1.09, "C1–C4": 1.44, "C4–O6": 1.29}, "bader_charge_e": -0.36, "bader_charges_e": {"C1": -0.08, "H2": 0.06, "H3": 0.07, "C4": 0.57, "H5": 0.03, "O6": -1.01}, "work_function_eV": {"clean": 5.75, "with_it": 5.33}, "d_band_centre_of_the_bonded_atoms_when_clean_eV": -2.13, "largest_move_of_a_slab_atom_Å": 0.14, "wavenumbers_cm-1": "531i 135 213 247 348 401 478 618 713 761 939 959 1054 1339 1403 1783 3008 3097", "structure_Å": "C1 0.00 0.00 2.23; H2 1.02 -0.29 2.50; H3 -0.79 -0.42 2.86; C4 -0.22 1.36 1.81; H5 0.97 2.12 1.84; O6 -1.30 2.01 2.06; Ir(s) -0.36 -0.28 0.11; Ir(s) 1.01 2.15 0.14; Ir(s) -1.80 2.19 0.03"}}, "run_times": ["a search for a fragment's poses with the learned potential PET-MAD (102 atoms): 646 s on 16 vCPUs (AMD EPYC).", "a search for a step's saddles with the learned potential PET-MAD (102 atoms): 1,313 s on 16 vCPUs (AMD EPYC).", "rev-vdW-DF2 search for a saddle and its ends in our DFT code, with the learned potential PET-MAD choosing the steps, 2 runs (102 atoms): 753 to 1,177 s each on 16 vCPUs (AMD EPYC).", "rev-vdW-DF2 relaxation of a slab in our DFT code (96 atoms): 58 s on 16 vCPUs (AMD EPYC).", "rev-vdW-DF2 single point on a slab in our DFT code, with a search for lower electronic states, 3 runs (96 to 102 atoms): 30 to 648 s each on 16 vCPUs (AMD EPYC).", "r²SCAN+rVV10 single point on a slab in our DFT code, with a search for lower electronic states, 2 runs (96 to 102 atoms): 206 to 416 s each on 16 vCPUs (AMD EPYC).", "optB88-vdW single point on a slab in our DFT code, with a search for lower electronic states, 2 runs (96 to 102 atoms): 52 to 112 s each on 16 vCPUs (AMD EPYC).", "RPBE single point on a slab in our DFT code, with a search for lower electronic states, 2 runs (96 to 102 atoms): 39 to 94 s each on 16 vCPUs (AMD EPYC).", "searches for saddles and their ends with a learned potential, and not DFT (102 atoms): 21 s on one shared H100.", "rev-vdW-DF2 force constants of an adsorbate by finite differences in our DFT code (102 atoms): 1,178 s on 16 vCPUs (AMD EPYC)."]}